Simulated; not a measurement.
{"formula": "Hf2V4Fe3C3", "space_group": "C2/c", "property": "barrier to an atom's migration", "of": {"atom": "V", "mechanism": "vacancy", "path": "the easiest"}, "method": {"name": "a search for hops in the learned potential PET-OMat, which gave no path to be calculated in r²SCAN", "program": "UPET 0.3.1 and ASE 3.30", "known_error": "For vacancies in eight pure metals in our tests, plain r²SCAN missed measured barriers by 0.12 eV on average."}, "notes": ["Within one search, any second potential only recalculates the energies, with no atom moved, and its figures aren't given here.", "The values leave out spin–orbit coupling.", "The remaining notes are on the crystal's structure and ground state.", "r²SCAN puts the magnetic metals Cr, Fe and Co too low in energy beside many of their compounds, so one that has been made can seem unstable, most of all where that element is among its competing phases.", "r²SCAN can give a metal moments that are too large, or that the real one lacks, and can choose the wrong order."], "values": {"barrier_eV": null}, "structure": {"cell": {"a": 8.877, "b": 5.121, "c": 13.171, "beta": 103.18}, "sites": [["Hf", "8f", 0.042, 0.0821, 0.8807], ["V", "8f", 0.1102, 0.4101, 0.0821], ["V", "8f", 0.226, 0.4188, 0.4179], ["Fe", "4e", 0, 0.4227, 0.25], ["Fe", "8f", 0.2465, 0.1621, 0.2501], ["C", "4c", 0.25, 0.25, 0], ["C", "8f", 0.0847, 0.2539, 0.5]], "relaxed_in": "r²SCAN", "starting_structure": "a calculated one from the Open Quantum Materials Database"}, "ground_state": {"method": "r²SCAN", "program": "dft", "energy_above_hull_meV_per_atom": 57, "magnetic_order": "antiferromagnetic"}, "notes_on_the_results": {"notes": ["No barrier is given, since in the learned potential PET-OMat an atom of Fe leaves its own site and fills the vacancy, which is then no longer one of V.", "The search ran in the learned potential PET-OMat, in a supercell of 72 atoms that repeats every 8.9 Å, with the crystal's lattice held. The vacancy and its saddles were then relaxed again in a cell of 288 atoms (15.4 Å), whose energies are given.", "The vacancy can rest in several forms. The lowest turned up only along one of the paths, and is at V2 (1 atom of Fe has moved 2.7 Å). Another, which is 0.81 eV higher, is at V1. Another, which is 0.81 eV higher, is at V2.", "Energies are counted from the vacancy's lowest form. The vacancy's lowest hops are one from V1 to V2, of 2.91 Å in the ab plane, with its saddle at 3.82 eV; one from V1 to V1, of 2.72 Å, at 3.99 eV; one from V2 to V2, of 2.72 Å, at 4.02 eV; one from V1 to V2, of 2.74 Å, at 4.13 eV; one from V1 to V2, of 2.98 Å in the ab plane, at 4.42 eV. Of 19 candidate hops, 10 were followed to a saddle. The search dropped 9 of the 19 beforehand, for lying over about 5 eV halfway or for sliding to another resting place.", "As the potential relaxes them, without DFT, the hops that it followed to a saddle cross the crystal along one line in the ab plane at 4.02 eV, which fails a check and may be far off. That figure doesn't count as a value. Every barrier, place, length and energy here, but the perfect crystal's, comes from structures that the learned potential relaxed and DFT didn't."]}, "run_times": {"this_property": ["The learned potential PET-OMat, relaxations and nudged elastic bands for a vacancy's hops, then single points of the smaller cell in MACE-MPA-0 (71 atoms, at least 10 paths, minima and saddles relaxed again with 287 atoms): 39 min on 16 vCPUs (AMD EPYC)."]}}